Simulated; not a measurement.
{"subject": "A step of wet etching: the Hf–O bond of Hf(OH)₃–OHf(OH)₃, attacked in water by H₂O₂, keeping its O–O bond, with 3 further water molecules", "context": "The cluster is a free molecule that stands for one site of HfO₂, with no lattice to hold it. A metal starts with at most four neighbours here, fewer than it has in many solids, and so may react far more easily than its film. Its levels include its uptake of water, which is taken to be fast, so they aren't like for like with a nonmetal's. It can take up only the case's own few waters, which it shares with any second metal, so it may still have too few. The etchant is met in peroxide baths. Clusters and etchants are crossed systematically, so this needn't be a workable etch, and one step's rate isn't a film's etch rate.", "cluster_smiles": "[OH][Hf]([OH])([OH])[O:2][Hf:1]([OH])([OH])[OH]", "etchant_smiles": "[OH:3]O", "numbered_atoms": "1 is the centre, 2 leaves it, and 3 or an atom like it attacks. Protons on N, O, S and halogens are free to move, so the names are of the starting forms.", "total_charge": 0, "method": {"search": "A learned potential (OrbMol-v2), with a correction for the solvent that we fitted to DFT, searched at random for the complexes, intermediates and saddles, with protons passing directly or by way of the other molecules. It kept only paths on which the named etchant breaks the named bond, though a water may bind the centre too, and which leave the cluster's other bonds whole. So an attack by another of the molecules, on another bond or on a capping group may be faster. It also left out structures with a further bridge to a metal, which can be much lower. Most of that search ran on a quicker network that we taught to copy the potential, which then refined the lowest. A second search tried more of the waters on each metal, and other ways of sharing them and their protons, at the minima and saddles of the likelier paths, and a third did so again at those that then seemed to decide the barrier. DFT converged those that seemed clearly lower, and ωB97M-V chose among them. B3LYP-D4 binds each of a metal's ligands about 10 kJ/mol more weakly than ωB97M-V. That, and its liking for H₃O⁺, were then allowed for in choosing those forms, the paths and the side wells. All structures are closed shells, so no path by way of radicals, or of the solid's own electrons and holes, was searched.", "structures_and_vibrations": "B3LYP-D4 in PySCF, in a C-PCM continuum of water with SMD's radii (but at least 2 Å for metals), then converged the lowest candidates, followed each saddle downhill to both its ends by relaxations in short steps, and gave the vibrations, by differences of its forces. Its basis is def2-SVP on H to F, and def2-TZVP on heavier atoms without the main groups' f functions, with diffuse functions on N, chalcogens and halogens. Every structure, vibration and energy here is from DFT or beyond. ", "energies": "Final energies are single points by PySCF, in the def2-TZVPD basis with density fitting, in SMD's continuum of water at 25 °C, with SMD18's radii for Br and I and at least 2 Å for each metal. Elements past Kr have def2's scalar-relativistic core potentials, and there is no other relativity, no spin–orbit coupling and no counterpoise correction. The second continuum is C-PCM, with 1.2 times the van der Waals radii (1.32 Å for H, and at least 2.4 Å for metals) and no surface tensions. The values in a vacuum are on the same structures. There most ions with two or more negative charges don't bind their last electrons, which only the basis holds in. CCSD(T) is a composite estimate of its basis limit in a vacuum, with ωB97M-V's solvation energy added: Hartree–Fock in quadruple zeta, MP2's correlation extrapolated from triple and quadruple zeta (both by PySCF), and Psi4's DLPNO-CCSD(T) less its local MP2 in triple zeta, with its normal cut-offs, but for a tight one on pairs and looser ones on triples. The bases are jun-cc-pV(n+d)Z for H, B to F and Al to Cl, cc-pwCVnZ for the d block, and aug-cc-pwCVnZ less its highest diffuse shell for the heavier p block, with core potentials from Cu on. The d block's outer cores and the heavier p block's d shells are correlated, and other cores are frozen. On 14 small reactions of ours, the local approximation was 0.014 eV (0.6% of their mean size) from canonical CCSD(T) on average, and at most 0.04 eV (3%), and bound every complex a little too weakly.", "charges_and_bond_orders": "Charges, Wiberg's bond orders (both in intrinsic atomic orbitals) and frontier levels are ωB97M-V's in SMD. Atoms are numbered by their lines in that point's own structure, and angles are in degrees.", "free_energies": "A free energy adds to each method's energy the zero-point and thermal terms of a rigid rotor and harmonic oscillator, with Grimme's free-rotor entropy for soft modes, at 1 mol/L. Each state is the lowest arrangement that was found for it, with no symmetry number or entropy of conformers, so values are for one bond. Changes of conformer and of hydrogen bonds, the moves of protons away from an intermediate's centre or within the reactants' and products' complexes, and a metal's uptake of water are all taken to be fast.", "barriers_and_rates": "The barrier is the largest rise in free energy along the path, from the separate reactants, their complex, or any intermediate that is reached before that rise's top. B3LYP-D4, with estimated thermal terms, judges which minima off the path are so reached. But where such a minimum seemed deep enough to raise the barrier, and its way in lay within about 30 kJ/mol of that top, ωB97M-V at 25 °C settles it for all methods. Every method's barrier is along the path that is lowest by ωB97M-V, which needn't be its own lowest. Rates are Eyring's, with no tunnelling or recrossing. The continuum is that of pure water at 25 °C at every temperature, which is a rough stand-in for a hot or concentrated bath, and its own entropy is counted in the energy. Bringing molecules together costs a gas's entropy here, so a barrier from the separate reactants probably grows too fast with temperature, by roughly 15 kJ/mol in 100 K, and these rates give no reliable activation energy."}, "known_errors": "These calculations missed their check against measurements, in every method. On 31 measured rates of molecules in water, ωB97M-V's barriers are 13 kJ/mol (17%) off on average, which is over a hundredfold in rate. It orders 49 of 53 clearly different pairs of molecules' rates rightly, but its differences are about as far off as the measured ones are large. Against 19 etch rates of Si, Ge and their compounds, each taken as one site's barrier, it's 27 kJ/mol (30%) off, and orders only 16 of 21 clear pairs rightly, so it doesn't predict selectivities. Its 22 activation energies are 30 kJ/mol (51%) too low on average. No molecule tested an oxidation, fluoride's attack on Si, or any bond of Si or Ge but Si–O, and nothing tested HfO₂, ZrO₂, a low-k film or any III–V compound but AlN. For metals, ωB97M-V's barriers are 15 kJ/mol (29%) too low on average for eight exchanges on dissolved Al and Ga. Against nine etch rates of metals' oxides they are 44 (54%) too low, and order only 8 of 14 clear pairs rightly. In our own tests, three new searches in place of the one, with an earlier and less thorough way of following them up, moved 102 barriers by 4 kJ/mol (6%) on average, 13 of them by over 10, and by at most 26. Converging and vibrating the structures again in a triple-zeta basis on every atom moved 21 smaller cases' barriers by 1.2 kJ/mol (1.4%) on average, and by at most 4. The forces leave out the grid's response. Adding it, on a finer grid, moved 34 structures' free energies by 0.3 kJ/mol on average (0.4% of a typical barrier), and by at most 3.", "separate_reactants": {"about": "The zero of every level is the cluster alone at 1 mol/L, and the etchant together with its waters at 1 mol/L, each in the continuum. Its metal has taken up no more water there, so the other levels include any that it then binds.", "cluster": {"centre": "Hf6", "centre's_charge": 1.86, "centre's_neighbours": [{"atoms": "Hf6–O5", "group": "O(Hf), which leaves", "length_ang": 1.968, "bond_order": 0.92, "charge": -0.86, "hydrogen_bonds_accepted": 0}, {"atoms": "Hf6–O7", "group": "OH", "length_ang": 1.984, "bond_order": 0.88, "charge": -0.87, "hydrogen_bonds_accepted": 0, "angle_from_the_leaving_atom": 113}, {"atoms": "Hf6–O8", "group": "OH", "length_ang": 2.009, "bond_order": 0.8, "charge": -0.87, "hydrogen_bonds_accepted": 1, "angle_from_the_leaving_atom": 103}, {"atoms": "Hf6–O9", "group": "OH", "length_ang": 1.998, "bond_order": 0.85, "charge": -0.88, "hydrogen_bonds_accepted": 0, "angle_from_the_leaving_atom": 109}], "highest_filled_eV": -10.87, "lowest_empty_eV": 0.514}, "etchant_with_its_waters": {"molecules": "H₂O₂ + 3 H₂O", "highest_filled_eV": -10.452}}, "mechanism": "binding first: the metal takes a new group, beside its waters or in place of one, and the bond breaks afterwards", "lowest_path_found": [{"point": "the reactants' complex", "molecules": "Hf₂H₁₂O₁₀ + H₂O₂", "free_energy_at_25_C_kJ_per_mol": {"ωB97M-V": -86.3, "PBE0-D3(BJ)": -64.8, "r²SCAN-D4": -81.8, "LC-ωPBE-D3(BJ)": -84.3, "ωB97M-V in C-PCM": -122.3}, "energy_without_thermal_terms_by_ωB97M-V_kJ_per_mol": -159.7, "centre": "Hf6", "centre's_charge": 1.74, "centre's_neighbours": [{"atoms": "Hf6–O5", "group": "OH(Hf), which leaves", "length_ang": 2.167, "bond_order": 0.47, "charge": -0.82, "hydrogen_bonds_accepted": 0}, {"atoms": "Hf6–O3", "group": "OH₂", "length_ang": 2.295, "bond_order": 0.33, "charge": -0.72, "hydrogen_bonds_accepted": 0, "angle_from_the_leaving_atom": 82}, {"atoms": "Hf6–O7", "group": "OH₂", "length_ang": 2.271, "bond_order": 0.36, "charge": -0.72, "hydrogen_bonds_accepted": 0, "angle_from_the_leaving_atom": 79}, {"atoms": "Hf6–O8", "group": "OH", "length_ang": 2.048, "bond_order": 0.72, "charge": -0.84, "hydrogen_bonds_accepted": 1, "angle_from_the_leaving_atom": 96}, {"atoms": "Hf6–O9", "group": "OH", "length_ang": 2.009, "bond_order": 0.85, "charge": -0.86, "hydrogen_bonds_accepted": 0, "angle_from_the_leaving_atom": 160}, {"atoms": "Hf6–O14", "group": "OH", "length_ang": 2.007, "bond_order": 0.85, "charge": -0.87, "hydrogen_bonds_accepted": 0, "angle_from_the_leaving_atom": 90}]}, {"point": "saddle 1", "what": "Between the two ends of its descents, Hf6–O11 forms.", "unstable_mode_per_cm": "178i", "that_mode_mostly_changes": ["Hf6–O11"], "free_energy_at_25_C_kJ_per_mol": {"ωB97M-V": -77.8, "PBE0-D3(BJ)": -51.0, "r²SCAN-D4": -75.3, "LC-ωPBE-D3(BJ)": -71.1, "ωB97M-V in C-PCM": -113.7}, "energy_without_thermal_terms_by_ωB97M-V_kJ_per_mol": -160.7, "centre": "Hf6", "centre's_charge": 1.77, "centre's_neighbours": [{"atoms": "Hf6–O5", "group": "OH(Hf), which leaves", "length_ang": 2.191, "bond_order": 0.44, "charge": -0.82, "hydrogen_bonds_accepted": 0}, {"atoms": "Hf6–O7", "group": "OH", "length_ang": 2.05, "bond_order": 0.7, "charge": -0.85, "hydrogen_bonds_accepted": 1, "angle_from_the_leaving_atom": 103}, {"atoms": "Hf6–O8", "group": "OH", "length_ang": 2.054, "bond_order": 0.72, "charge": -0.84, "hydrogen_bonds_accepted": 1, "angle_from_the_leaving_atom": 78}, {"atoms": "Hf6–O9", "group": "OH", "length_ang": 2.088, "bond_order": 0.65, "charge": -0.88, "hydrogen_bonds_accepted": 1, "angle_from_the_leaving_atom": 80}, {"atoms": "Hf6–O11", "group": "OH(O)", "length_ang": 2.69, "bond_order": 0.17, "charge": -0.41, "hydrogen_bonds_accepted": 0, "angle_from_the_leaving_atom": 71}, {"atoms": "Hf6–O14", "group": "OH", "length_ang": 2.017, "bond_order": 0.85, "charge": -0.86, "hydrogen_bonds_accepted": 0, "angle_from_the_leaving_atom": 162}]}, {"point": "intermediate 1", "what": "an intermediate with the bond whole, and a new group other than water on the metal", "molecules": "Hf₂H₁₄O₁₂", "free_energy_at_25_C_kJ_per_mol": {"ωB97M-V": -101.9, "PBE0-D3(BJ)": -73.4, "r²SCAN-D4": -97.4, "LC-ωPBE-D3(BJ)": -98.1, "ωB97M-V in C-PCM": -150.4}, "energy_without_thermal_terms_by_ωB97M-V_kJ_per_mol": -166.1, "centre": "Hf6", "centre's_charge": 1.72, "centre's_neighbours": [{"atoms": "Hf6–O5", "group": "OH(Hf), which leaves", "length_ang": 2.204, "bond_order": 0.43, "charge": -0.82, "hydrogen_bonds_accepted": 0}, {"atoms": "Hf6–O7", "group": "OH", "length_ang": 2.096, "bond_order": 0.62, "charge": -0.85, "hydrogen_bonds_accepted": 1, "angle_from_the_leaving_atom": 82}, {"atoms": "Hf6–O8", "group": "OH", "length_ang": 2.007, "bond_order": 0.85, "charge": -0.87, "hydrogen_bonds_accepted": 0, "angle_from_the_leaving_atom": 95}, {"atoms": "Hf6–O9", "group": "OH", "length_ang": 2.095, "bond_order": 0.63, "charge": -0.89, "hydrogen_bonds_accepted": 1, "angle_from_the_leaving_atom": 86}, {"atoms": "Hf6–O11", "group": "OH(O)", "length_ang": 2.407, "bond_order": 0.26, "charge": -0.4, "hydrogen_bonds_accepted": 0, "angle_from_the_leaving_atom": 83}, {"atoms": "Hf6–O14", "group": "OH", "length_ang": 2.023, "bond_order": 0.82, "charge": -0.88, "hydrogen_bonds_accepted": 0, "angle_from_the_leaving_atom": 166}], "imaginary_modes_counted_as_real_per_cm": ["52i"]}, {"point": "saddle 2", "what": "Between the two ends of its descents, H22 moves from O11 to O4.", "unstable_mode_per_cm": "436i", "that_mode_mostly_changes": ["O4–H22", "O11–H22"], "free_energy_at_25_C_kJ_per_mol": {"ωB97M-V": -107.2, "PBE0-D3(BJ)": -79.8, "r²SCAN-D4": -105.8, "LC-ωPBE-D3(BJ)": -104.6, "ωB97M-V in C-PCM": -152.5}, "energy_without_thermal_terms_by_ωB97M-V_kJ_per_mol": -164.6, "note": "By ωB97M-V, with the thermal terms, it lies under a neighbouring minimum, and so is no barrier from that side.", "centre": "Hf6", "centre's_charge": 1.73, "centre's_neighbours": [{"atoms": "Hf6–O5", "group": "OH(Hf), which leaves", "length_ang": 2.174, "bond_order": 0.47, "charge": -0.82, "hydrogen_bonds_accepted": 0}, {"atoms": "Hf6–O7", "group": "OH", "length_ang": 2.007, "bond_order": 0.85, "charge": -0.87, "hydrogen_bonds_accepted": 0, "angle_from_the_leaving_atom": 92}, {"atoms": "Hf6–O8", "group": "OH", "length_ang": 2.014, "bond_order": 0.84, "charge": -0.87, "hydrogen_bonds_accepted": 0, "angle_from_the_leaving_atom": 165}, {"atoms": "Hf6–O9", "group": "OH", "length_ang": 2.055, "bond_order": 0.7, "charge": -0.87, "hydrogen_bonds_accepted": 1, "angle_from_the_leaving_atom": 91}, {"atoms": "Hf6–O11", "group": "OH(O)", "length_ang": 2.304, "bond_order": 0.34, "charge": -0.46, "hydrogen_bonds_accepted": 0, "angle_from_the_leaving_atom": 84}, {"atoms": "Hf6–O14", "group": "OH₂", "length_ang": 2.239, "bond_order": 0.39, "charge": -0.71, "hydrogen_bonds_accepted": 0, "angle_from_the_leaving_atom": 79}], "other_changing_bonds": [{"atoms": "O4–H22", "length_ang": 1.22, "bond_order": 0.4}, {"atoms": "O11–H22", "length_ang": 1.187, "bond_order": 0.43}]}, {"point": "intermediate 2", "what": "an intermediate with the bond whole, and a new group other than water on the metal", "molecules": "Hf₂H₁₄O₁₂", "free_energy_at_25_C_kJ_per_mol": {"ωB97M-V": -122.2, "PBE0-D3(BJ)": -90.1, "r²SCAN-D4": -121.8, "LC-ωPBE-D3(BJ)": -114.4, "ωB97M-V in C-PCM": -166.9}, "energy_without_thermal_terms_by_ωB97M-V_kJ_per_mol": -192.0, "centre": "Hf6", "centre's_charge": 1.69, "centre's_neighbours": [{"atoms": "Hf6–O5", "group": "OH(Hf), which leaves", "length_ang": 2.171, "bond_order": 0.47, "charge": -0.82, "hydrogen_bonds_accepted": 0}, {"atoms": "Hf6–O8", "group": "OH", "length_ang": 2.043, "bond_order": 0.77, "charge": -0.9, "hydrogen_bonds_accepted": 0, "angle_from_the_leaving_atom": 97}, {"atoms": "Hf6–O9", "group": "OH", "length_ang": 2.027, "bond_order": 0.8, "charge": -0.89, "hydrogen_bonds_accepted": 0, "angle_from_the_leaving_atom": 162}, {"atoms": "Hf6–O10", "group": "OH(O)", "length_ang": 2.207, "bond_order": 0.38, "charge": -0.43, "hydrogen_bonds_accepted": 0, "angle_from_the_leaving_atom": 86}, {"atoms": "Hf6–O11", "group": "O(O)", "length_ang": 2.08, "bond_order": 0.61, "charge": -0.54, "hydrogen_bonds_accepted": 0, "angle_from_the_leaving_atom": 93}, {"atoms": "Hf6–O12", "group": "OH₂", "length_ang": 2.327, "bond_order": 0.31, "charge": -0.69, "hydrogen_bonds_accepted": 0, "angle_from_the_leaving_atom": 83}, {"atoms": "Hf6–O13", "group": "OH₂", "length_ang": 2.301, "bond_order": 0.33, "charge": -0.72, "hydrogen_bonds_accepted": 0, "angle_from_the_leaving_atom": 79}]}, {"point": "saddle 3", "what": "Between the two ends of its descents, Hf6–O10 goes from 2.21 to 2.11 Å and H18 moves from O10 to O14.", "unstable_mode_per_cm": "484i", "that_mode_mostly_changes": ["O14–H18", "O10–H18"], "free_energy_at_25_C_kJ_per_mol": {"ωB97M-V": -126.0, "PBE0-D3(BJ)": -96.0, "r²SCAN-D4": -129.0, "LC-ωPBE-D3(BJ)": -119.8, "ωB97M-V in C-PCM": -168.2}, "energy_without_thermal_terms_by_ωB97M-V_kJ_per_mol": -189.2, "note": "By ωB97M-V, with the thermal terms, it lies under a neighbouring minimum, and so is no barrier from that side.", "centre": "Hf6", "centre's_charge": 1.68, "centre's_neighbours": [{"atoms": "Hf6–O5", "group": "OH(Hf), which leaves", "length_ang": 2.182, "bond_order": 0.46, "charge": -0.82, "hydrogen_bonds_accepted": 0}, {"atoms": "Hf6–O8", "group": "OH", "length_ang": 2.03, "bond_order": 0.8, "charge": -0.89, "hydrogen_bonds_accepted": 0, "angle_from_the_leaving_atom": 162}, {"atoms": "Hf6–O9", "group": "OH", "length_ang": 2.048, "bond_order": 0.76, "charge": -0.91, "hydrogen_bonds_accepted": 0, "angle_from_the_leaving_atom": 96}, {"atoms": "Hf6–O10", "group": "OH(O)", "length_ang": 2.169, "bond_order": 0.42, "charge": -0.46, "hydrogen_bonds_accepted": 0, "angle_from_the_leaving_atom": 86}, {"atoms": "Hf6–O11", "group": "O(O)", "length_ang": 2.075, "bond_order": 0.62, "charge": -0.55, "hydrogen_bonds_accepted": 0, "angle_from_the_leaving_atom": 93}, {"atoms": "Hf6–O12", "group": "OH₂", "length_ang": 2.305, "bond_order": 0.33, "charge": -0.73, "hydrogen_bonds_accepted": 0, "angle_from_the_leaving_atom": 79}, {"atoms": "Hf6–O13", "group": "OH₂", "length_ang": 2.34, "bond_order": 0.3, "charge": -0.69, "hydrogen_bonds_accepted": 0, "angle_from_the_leaving_atom": 83}], "other_changing_bonds": [{"atoms": "O10–H18", "length_ang": 1.177, "bond_order": 0.45}, {"atoms": "O14–H18", "length_ang": 1.235, "bond_order": 0.39}]}, {"point": "intermediate 3", "what": "an intermediate with the bond whole, and a new group other than water on the metal", "molecules": "Hf₂H₁₄O₁₂", "free_energy_at_25_C_kJ_per_mol": {"ωB97M-V": -120.7, "PBE0-D3(BJ)": -89.2, "r²SCAN-D4": -121.2, "LC-ωPBE-D3(BJ)": -112.4, "ωB97M-V in C-PCM": -157.7}, "energy_without_thermal_terms_by_ωB97M-V_kJ_per_mol": -190.8, "centre": "Hf6", "centre's_charge": 1.66, "centre's_neighbours": [{"atoms": "Hf6–O5", "group": "OH(Hf), which leaves", "length_ang": 2.195, "bond_order": 0.44, "charge": -0.82, "hydrogen_bonds_accepted": 0}, {"atoms": "Hf6–O8", "group": "OH", "length_ang": 2.06, "bond_order": 0.73, "charge": -0.92, "hydrogen_bonds_accepted": 0, "angle_from_the_leaving_atom": 93}, {"atoms": "Hf6–O9", "group": "OH", "length_ang": 2.04, "bond_order": 0.78, "charge": -0.9, "hydrogen_bonds_accepted": 0, "angle_from_the_leaving_atom": 162}, {"atoms": "Hf6–O10", "group": "O(O)", "length_ang": 2.111, "bond_order": 0.52, "charge": -0.53, "hydrogen_bonds_accepted": 1, "angle_from_the_leaving_atom": 88}, {"atoms": "Hf6–O11", "group": "O(O)", "length_ang": 2.064, "bond_order": 0.64, "charge": -0.57, "hydrogen_bonds_accepted": 0, "angle_from_the_leaving_atom": 95}, {"atoms": "Hf6–O12", "group": "OH₂", "length_ang": 2.366, "bond_order": 0.28, "charge": -0.7, "hydrogen_bonds_accepted": 0, "angle_from_the_leaving_atom": 80}, {"atoms": "Hf6–O13", "group": "OH₂", "length_ang": 2.315, "bond_order": 0.32, "charge": -0.73, "hydrogen_bonds_accepted": 0, "angle_from_the_leaving_atom": 80}]}, {"point": "saddle 4", "what": "Between the two ends of its descents, Hf6–O5 breaks.", "unstable_mode_per_cm": "98i", "that_mode_mostly_changes": ["O5–Hf6"], "free_energy_at_25_C_kJ_per_mol": {"ωB97M-V": -62.9, "PBE0-D3(BJ)": -43.1, "r²SCAN-D4": -71.4, "LC-ωPBE-D3(BJ)": -57.0, "ωB97M-V in C-PCM": -95.3}, "energy_without_thermal_terms_by_ωB97M-V_kJ_per_mol": -137.7, "centre": "Hf6", "centre's_charge": 1.73, "centre's_neighbours": [{"atoms": "Hf6–O5", "group": "OH(Hf), which leaves", "length_ang": 3.179, "bond_order": 0.06, "charge": -0.82, "hydrogen_bonds_accepted": 1}, {"atoms": "Hf6–O7", "group": "OH₂", "length_ang": 2.229, "bond_order": 0.39, "charge": -0.73, "hydrogen_bonds_accepted": 0, "angle_from_the_leaving_atom": 76}, {"atoms": "Hf6–O8", "group": "OH", "length_ang": 2.027, "bond_order": 0.78, "charge": -0.9, "hydrogen_bonds_accepted": 0, "angle_from_the_leaving_atom": 74}, {"atoms": "Hf6–O9", "group": "OH₂", "length_ang": 2.293, "bond_order": 0.32, "charge": -0.73, "hydrogen_bonds_accepted": 0, "angle_from_the_leaving_atom": 53}, {"atoms": "Hf6–O10", "group": "O(O)", "length_ang": 2.024, "bond_order": 0.73, "charge": -0.55, "hydrogen_bonds_accepted": 0, "angle_from_the_leaving_atom": 176}, {"atoms": "Hf6–O11", "group": "O(O)", "length_ang": 2.046, "bond_order": 0.67, "charge": -0.57, "hydrogen_bonds_accepted": 0, "angle_from_the_leaving_atom": 141}, {"atoms": "Hf6–O13", "group": "OH", "length_ang": 2.07, "bond_order": 0.66, "charge": -0.85, "hydrogen_bonds_accepted": 1, "angle_from_the_leaving_atom": 84}]}, {"point": "the products' complex", "molecules": "HfH₉O₆⁺ + HfH₅O₆⁻", "free_energy_at_25_C_kJ_per_mol": {"ωB97M-V": -87.3, "PBE0-D3(BJ)": -66.4, "r²SCAN-D4": -92.7, "LC-ωPBE-D3(BJ)": -82.5, "ωB97M-V in C-PCM": -129.3}, "energy_without_thermal_terms_by_ωB97M-V_kJ_per_mol": -145.1, "centre": "Hf6", "centre's_charge": 1.74, "centre's_neighbours": [{"atoms": "Hf6–O5", "group": "OH₂(Hf), which leaves", "length_ang": 4.292, "bond_order": 0, "charge": -0.73, "hydrogen_bonds_accepted": 0}, {"atoms": "Hf6–O7", "group": "OH", "length_ang": 2.02, "bond_order": 0.8, "charge": -0.9, "hydrogen_bonds_accepted": 0}, {"atoms": "Hf6–O8", "group": "OH", "length_ang": 2.027, "bond_order": 0.81, "charge": -0.89, "hydrogen_bonds_accepted": 0}, {"atoms": "Hf6–O10", "group": "O(O)", "length_ang": 2.092, "bond_order": 0.55, "charge": -0.53, "hydrogen_bonds_accepted": 1}, {"atoms": "Hf6–O11", "group": "O(O)", "length_ang": 2.124, "bond_order": 0.49, "charge": -0.54, "hydrogen_bonds_accepted": 1}, {"atoms": "Hf6–O12", "group": "OH₂", "length_ang": 2.366, "bond_order": 0.28, "charge": -0.7, "hydrogen_bonds_accepted": 0}, {"atoms": "Hf6–O13", "group": "OH", "length_ang": 2.054, "bond_order": 0.7, "charge": -0.83, "hydrogen_bonds_accepted": 1}]}], "barrier": {"at_25_C_kJ_per_mol": {"ωB97M-V": 59.3, "PBE0-D3(BJ)": 47.0, "r²SCAN-D4": 50.5, "LC-ωPBE-D3(BJ)": 57.4, "ωB97M-V in C-PCM": 71.6}, "range_over_the_methods_kJ_per_mol": 24.6, "that_range_as_percent_of_ωB97M-V's_barrier": 41, "by_ωB97M-V_it_runs": "from intermediate 2 to saddle 4", "its_parts_by_ωB97M-V_kJ_per_mol": {"energy_in_a_vacuum": 82.3, "the_continuum": -28.1, "zero_point_energy": 2.7, "thermal_enthalpy": -3.5, "minus_T_times_entropy": 5.9}, "the_same_rise_by_the_structures'_B3LYP-D4_kJ_per_mol": 45.4}, "rates": [{"celsius": 25, "barrier_by_ωB97M-V_kJ_per_mol": 59.3, "log10_of_the_rate_per_second_with_1_mol_per_L_of_etchant": {"ωB97M-V": 2.4, "PBE0-D3(BJ)": 4.6, "r²SCAN-D4": 4.0, "LC-ωPBE-D3(BJ)": 2.7, "ωB97M-V in C-PCM": 0.2}}, {"celsius": 80, "barrier_by_ωB97M-V_kJ_per_mol": 60.5, "log10_of_the_rate_per_second_with_1_mol_per_L_of_etchant": {"ωB97M-V": 3.9, "PBE0-D3(BJ)": 5.7, "r²SCAN-D4": 5.2, "LC-ωPBE-D3(BJ)": 4.2, "ωB97M-V in C-PCM": 2.1}}], "net_reaction": {"about": "That bond's reaction with the neutral reagent, between separate molecules in the continuum with no explicit water, each at 1 mol/L but for water, which is pure. Against eight measured equilibria, ωB97M-V's net reactions are 28 kJ/mol (109%) too favourable for the four in which HF replaces a borate's OH, and 6 (47%) off on average for the rest.", "smiles": "OO + [OH][Hf]([OH])([OH])[O][Hf]([OH])([OH])[OH] >> O[O][Hf]([OH])([OH])[OH] + [OH][Hf]([OH])([OH])[OH]", "free_energy_at_25_C_kJ_per_mol": {"ωB97M-V": 2.9, "PBE0-D3(BJ)": 7.6, "r²SCAN-D4": -0.2, "LC-ωPBE-D3(BJ)": 6.7, "CCSD(T)": 5.5, "ωB97M-V in C-PCM": -2.2}, "energy_without_thermal_terms_by_ωB97M-V_kJ_per_mol": 17.8}, "other_saddles_or_held_points": {"about": "These are the structures' own B3LYP-D4 energies, with no thermal terms, above the reactants' complex. None is on the paths above.", "list": [{"between": ["the products' complex", "an intermediate with the bond whole, and a new group other than water on the metal"], "is_a_saddle": true, "energy_kJ_per_mol": 37.8, "changing_bonds_ang": ["O–Hf 2.91"]}, {"between": ["intermediate 3", "an intermediate with the bond whole, and a new group other than water on the metal"], "is_a_saddle": true, "energy_kJ_per_mol": 42.7, "changing_bonds_ang": ["O–H 1.24", "O–H 1.05", "O–H 1.19", "O–H 1.50"]}, {"between": ["the products' complex", "intermediate 2"], "is_a_saddle": true, "energy_kJ_per_mol": 48.5, "changing_bonds_ang": ["O–Hf 3.23"]}, {"between": ["intermediate 2", "an intermediate with the bond whole, and a new group other than water on the metal"], "is_a_saddle": true, "energy_kJ_per_mol": 50.6, "changing_bonds_ang": ["O–H 1.25", "O–H 1.43", "O–H 1.07", "O–H 1.18"]}]}, "starts_in_the_search": 7482, "series": ["M(OH)₃–OM(OH)₃, in which what changes is the element M", "Hf(OH)₃ bound to a metal through O, in which what changes is the group that leaves", "Hf(OH)₃–OHf(OH)₃ with each etchant"], "structures_ang": {"the separate cluster": ["O -1.800 1.002 2.934", "Hf -0.548 -0.175 1.911", "O -1.511 -1.560 0.855", "O 0.728 -0.978 3.224", "O 0.408 0.819 0.498", "Hf 0.603 0.547 -1.441", "O 2.437 0.015 -1.981", "O -0.698 -0.933 -1.832", "O 0.066 2.229 -2.377", "H -2.575 1.449 2.565", "H -1.360 -1.530 -0.115", "H 1.362 -1.684 3.034", "H 3.184 -0.222 -1.414", "H -0.691 -1.492 -2.621", "H 0.396 2.512 -3.241"], "the reactants' complex": ["O 0.679 -3.652 1.490", "Hf 0.720 -1.712 1.184", "O -1.188 -0.039 -1.465", "O -0.973 -1.280 2.259", "O 0.694 0.431 0.736", "Hf -0.654 1.823 -0.234", "O -2.018 0.883 1.321", "O 0.558 2.221 -1.836", "O -2.355 2.645 -0.919", "O 2.443 -0.423 -2.199", "O 1.640 0.232 -3.207", "O 2.498 -1.330 2.054", "O 0.598 -1.873 -0.887", "O -0.011 3.298 0.965", "H 0.658 -4.606 1.604", "H -0.558 -0.813 -1.332", "H -1.534 -1.994 2.593", "H -2.958 0.785 1.111", "H 1.522 0.867 0.990", "H -3.265 2.570 -0.605", "H 1.777 -0.996 -1.724", "H 1.239 1.005 -2.703", "H -2.086 -0.386 -1.360", "H 3.026 -2.049 2.428", "H 1.173 2.967 -1.794", "H -1.700 0.010 1.733", "H -0.412 4.172 1.064", "H 0.487 -2.756 -1.269"], "saddle 1": ["O -1.074 -1.336 -1.441", "Hf 0.048 -1.991 0.459", "O -0.771 -3.769 -0.014", "O 1.703 -1.714 -0.719", "O 0.419 0.077 1.019", "Hf -0.201 1.886 -0.052", "O -0.672 1.180 -1.918", "O -1.918 1.375 0.953", "O 1.444 2.634 0.993", "O 3.159 1.244 -0.393", "O 2.018 0.909 -1.215", "O 0.879 -2.685 2.146", "O -1.899 -1.236 1.362", "O -0.772 3.777 -0.457", "H -2.030 -1.494 -1.440", "H -1.358 -3.988 -0.748", "H 1.919 -2.313 -1.447", "H -0.087 1.292 -2.681", "H 1.309 0.177 1.390", "H 1.611 3.586 0.946", "H 2.698 1.838 0.278", "H 1.923 -0.085 -1.068", "H 0.705 -3.524 2.593", "H -2.021 -0.239 1.234", "H -2.739 1.857 0.776", "H -2.721 -1.664 1.075", "H -0.945 -0.367 -1.706", "H -0.630 4.573 0.073"], "intermediate 1": ["O -1.048 -1.686 -1.244", "Hf 0.527 -1.869 0.342", "O 0.960 -3.680 -0.304", "O 1.921 -0.851 -0.770", "O -0.330 0.056 0.844", "Hf -0.766 2.001 -0.097", "O -1.507 0.756 -1.613", "O -2.450 2.338 0.940", "O 0.664 2.792 1.214", "O 2.402 2.320 -0.665", "O 1.309 1.568 -1.237", "O -1.353 -2.673 1.449", "O 1.442 -1.983 2.133", "O -0.782 3.677 -1.229", "H -0.902 -2.174 -2.068", "H 0.945 -4.546 -0.721", "H 2.436 -1.289 -1.462", "H -1.565 1.073 -2.525", "H -0.438 0.130 1.805", "H 0.882 2.293 2.014", "H 1.963 2.619 0.190", "H 1.590 0.586 -1.084", "H -2.107 -2.945 0.900", "H -1.213 -3.389 2.091", "H -2.557 2.967 1.666", "H 1.397 -1.312 2.827", "H -1.274 -0.700 -1.486", "H -0.146 3.921 -1.914"], "saddle 2": ["O -1.527 -1.428 -1.653", "Hf -0.399 -2.069 -0.058", "O 0.273 -3.778 -0.902", "O 1.480 -1.160 -0.615", "O -0.714 -0.053 0.743", "Hf -0.457 2.019 0.136", "O -2.184 2.556 1.005", "O -0.197 3.719 -0.911", "O 0.849 2.360 1.685", "O 2.700 1.643 -0.039", "O 1.514 1.239 -0.766", "O 0.870 -2.399 1.865", "O -1.839 -2.906 1.070", "O -1.240 1.120 -1.759", "H -1.527 -1.916 -2.489", "H 1.039 -3.870 -1.483", "H 2.044 -1.595 -1.269", "H -2.598 3.429 1.019", "H -1.107 -0.097 1.629", "H 0.872 3.217 2.133", "H 2.280 1.982 0.800", "H 1.536 0.054 -0.717", "H 1.645 -1.825 1.973", "H 0.411 -2.402 2.721", "H 0.408 3.918 -1.637", "H -1.839 -3.303 1.951", "H -1.370 0.108 -1.817", "H -0.920 1.438 -2.616"], "intermediate 2": ["O 2.526 -1.592 1.519", "Hf 1.795 -0.828 -0.566", "O 0.960 0.034 -2.235", "O 2.878 -2.228 -1.553", "O 0.395 0.437 0.560", "Hf -1.750 0.768 0.632", "O 3.330 0.459 -0.272", "O -1.835 1.506 2.535", "O -3.648 1.206 0.071", "O -1.950 -1.351 0.051", "O -2.128 -1.087 1.492", "O -1.124 2.999 0.410", "O -1.323 1.073 -1.608", "O 0.323 -2.293 -0.124", "H 2.998 -0.972 2.098", "H 1.861 -2.031 2.074", "H 2.556 -3.088 -1.855", "H -0.989 -1.821 -0.026", "H -1.996 0.887 3.260", "H -2.024 0.786 -2.213", "H -1.269 3.409 -0.458", "H 1.076 -0.352 -3.114", "H 3.966 0.542 0.449", "H -1.472 3.619 1.071", "H 0.876 1.111 1.063", "H -0.455 0.663 -1.939", "H -3.973 1.328 -0.830", "H 0.396 -3.184 -0.491"], "saddle 3": ["O 2.496 -1.527 1.488", "Hf 1.796 -0.684 -0.571", "O 0.956 0.210 -2.216", "O 2.887 -2.060 -1.578", "O 0.328 0.451 0.580", "Hf -1.842 0.670 0.630", "O 3.299 0.615 -0.223", "O -3.757 1.079 0.094", "O -1.939 1.374 2.551", "O -1.927 -1.405 0.003", "O -2.133 -1.211 1.456", "O -1.424 1.042 -1.606", "O -1.325 2.943 0.435", "O 0.326 -2.229 -0.222", "H 2.935 -0.918 2.103", "H 1.835 -2.012 2.010", "H 2.585 -2.923 -1.888", "H -0.848 -1.860 -0.108", "H -4.080 1.216 -0.806", "H -0.789 3.207 -0.331", "H -0.520 0.715 -1.927", "H 1.110 -0.130 -3.108", "H 3.960 0.654 0.479", "H -2.086 0.684 -2.215", "H 0.758 1.065 1.194", "H -0.918 3.364 1.210", "H -2.072 0.737 3.266", "H 0.389 -3.067 -0.700"], "intermediate 3": ["O 2.403 -1.559 1.541", "Hf 1.811 -0.692 -0.537", "O 1.000 0.195 -2.188", "O 2.800 -2.166 -1.493", "O 0.355 0.408 0.623", "Hf -1.814 0.739 0.656", "O 3.359 0.538 -0.218", "O -1.787 1.456 2.588", "O -3.689 1.379 0.171", "O -2.064 -1.260 0.026", "O -2.278 -1.091 1.490", "O -1.080 2.978 0.435", "O -1.378 1.081 -1.592", "O 0.226 -2.241 -0.229", "H 1.947 -2.369 1.823", "H 3.346 -1.702 1.725", "H 2.492 -3.048 -1.741", "H -0.756 -1.890 -0.130", "H -1.928 0.827 3.308", "H -2.038 0.698 -2.189", "H -1.234 3.389 -0.431", "H 1.146 -0.144 -3.082", "H 4.026 0.543 0.481", "H -1.421 3.603 1.094", "H 0.786 0.963 1.291", "H -0.479 0.739 -1.901", "H -3.972 1.645 -0.714", "H 0.220 -3.019 -0.807"], "saddle 4": ["O 1.026 -1.616 -0.783", "Hf 0.627 -1.080 1.420", "O 0.186 -0.723 3.357", "O -1.338 -1.233 0.755", "O 0.926 0.885 0.889", "Hf -0.637 1.857 -1.703", "O -2.181 0.808 -0.483", "O 1.258 2.543 -1.921", "O -0.524 2.944 0.313", "O -1.624 2.332 -3.405", "O -1.852 3.374 -2.340", "O 0.265 -3.382 1.627", "O -0.215 -0.040 -2.417", "O 2.526 -1.681 1.710", "H 0.543 -1.026 -1.460", "H -0.683 -0.458 3.687", "H -1.870 -0.038 0.029", "H 1.957 -1.641 -1.049", "H 1.816 2.214 -2.640", "H -0.790 -0.504 -3.041", "H 0.860 -3.872 2.217", "H -0.038 3.784 0.313", "H -2.692 1.345 0.143", "H -0.634 -3.687 1.833", "H 1.724 1.104 0.386", "H -1.717 -2.029 0.357", "H 0.055 2.271 0.791", "H 3.028 -2.450 1.414"], "the products' complex": ["O -1.576 -0.642 -0.690", "Hf -2.164 -1.045 1.447", "O 0.010 -1.638 1.547", "O -2.677 -2.884 0.807", "O -1.191 0.984 1.664", "Hf 2.033 0.764 -1.160", "O 2.217 -0.109 -2.973", "O 3.866 1.348 -0.522", "O -2.235 -1.315 3.433", "O 0.549 1.728 -0.047", "O -0.018 1.277 -1.357", "O 2.198 2.856 -2.252", "O 1.894 -0.963 -0.056", "O -3.948 -0.148 1.271", "H -0.946 0.117 -0.982", "H 0.408 -1.672 2.430", "H -2.066 -3.616 0.649", "H -1.396 -1.405 -1.259", "H 4.273 2.223 -0.563", "H 1.500 3.049 -2.900", "H 3.036 3.050 -2.701", "H 0.750 -1.357 0.898", "H 1.526 -0.247 -3.634", "H -0.468 1.284 1.000", "H -1.802 1.730 1.767", "H 2.346 -1.768 -0.350", "H -1.830 -1.998 3.983", "H -4.289 0.398 0.550"]}, "run_times": ["search by a learned potential (OrbMol-v2) plus a model of solvation (28 atoms): 688 s on 32 vCPUs (Intel Xeon).", "convergence of saddles, with the descents to their ends, by B3LYP-D4 in C-PCM water, in PySCF, 19 runs (28 atoms): 381 to 1,844 s each on 16 vCPUs (AMD EPYC, Intel Xeon).", "relaxation of the lowest candidates by B3LYP-D4 in C-PCM water, in PySCF, 12 runs (28 atoms): 118 to 1,124 s each on 16 vCPUs (AMD EPYC, Intel Xeon).", "search by a learned potential (OrbMol-v2) plus a model of solvation, 5 runs (13 to 28 atoms): 121 to 4,838 s each on 16 vCPUs (AMD EPYC).", "vibrations by B3LYP-D4 in C-PCM water, in PySCF, 9 runs (28 atoms): 1,154 to 1,446 s each on 32 vCPUs (AMD EPYC, Intel Xeon).", "def2-TZVPD single points in PySCF, in four functionals in SMD water, and in ωB97M-V also in C-PCM and a vacuum, 22 runs (28 atoms): 845 to 1,384 s each on 8 vCPUs (AMD EPYC, Intel Xeon).", "relaxation of the lowest candidates by B3LYP-D4 in C-PCM water, in PySCF (15 atoms): 427 s on 8 vCPUs (AMD EPYC).", "vibrations by B3LYP-D4 in C-PCM water, in PySCF (15 atoms): 311 s on 16 vCPUs (AMD EPYC).", "relaxation of the lowest candidates by B3LYP-D4 in C-PCM water, in PySCF, 4 runs (4 to 13 atoms): 19 to 189 s each on 4 vCPUs (AMD EPYC).", "vibrations by B3LYP-D4 in C-PCM water, in PySCF, 4 runs (4 to 13 atoms): 13 to 196 s each on 4 vCPUs (AMD EPYC, Intel Xeon).", "search by a learned potential (OrbMol-v2) plus a model of solvation, 3 runs (4 to 10 atoms): 60 to 349 s each on 4 vCPUs (AMD EPYC).", "def2-TZVPD single points in PySCF, in four functionals in SMD water, and in ωB97M-V also in C-PCM and a vacuum, 5 runs (4 to 15 atoms): 22 to 422 s each on 4 vCPUs (AMD EPYC, Intel Xeon)."]}